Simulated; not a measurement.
{"formula": "AgCuAl2Se4", "space_group": "I-42m", "property": "Seebeck coefficient against doping and temperature", "of": {"carriers": "electrons"}, "method": {"name": "Boltzmann equation at a constant relaxation time, on HSE06's bands with spin–orbit coupling, as our own script fitted them to its levels and r²SCAN's", "program": "The DFT code and BoltzTraP2 26.3.1"}, "notes": ["BoltzTraP2 interpolated the bands from 132 k-points that symmetry leaves distinct, and misses further points near the edges by about 1 meV.", "Each mass is that of one parabolic band with as many electrons and the same conductivity or Seebeck coefficient.", "The values without an axis are for grains of all orientations side by side.", "While one sign of carrier conducts, the coefficient depends on how the relaxation time changes with energy, and not on its length. The second set of values has scattering in proportion to the density of states, which in doped crystals missed measurements by more, nearly always falling short, and sometimes had the wrong sign.", "The highest power factor is sought among the dopings of 10¹⁷ to 10²¹ per cm³ that give the coefficient the carriers' own sign, and leave the Fermi level within 0.5 eV of the gap.", "Doping only moves the Fermi level in the static crystal's bands, which is crude at 10²¹ per cm³. Phonon drag and polarons are left out, and whether the crystal can be so doped or so heated isn't calculated.", "The remaining notes are on the crystal's structure and ground state.", "r²SCAN puts Cu's and Ag's filled d levels too high, so such a compound's gap is typically 0.6 to 1.1 eV too narrow, and can close."], "caution": "Some of these results are doubtful; see the notes after them.", "structure": {"cell": {"a": 5.595, "c": 11.775}, "sites": [["Ag", "2a", 0, 0, 0], ["Cu", "2b", 0, 0, 0.5], ["Al", "4d", 0, 0.5, 0.25], ["Se", "8i", 0.2346, 0.2346, 0.368]], "relaxed_in": "r²SCAN", "starting_structure": "a calculated one from the Alexandria database"}, "values": {"net_doping_per_cm3": [1e+18, 1e+19, 1e+20, 1e+21], "seebeck_coefficient_microvolt_per_K": {"300 K": [-268, -102, -27, null], "600 K": [-358, -174, -54, null], "900 K": [-414, -224, -82, null]}, "seebeck_coefficient_with_scattering_by_density_of_states_microvolt_per_K": {"300 K": [-219, -67, -9, null], "600 K": [-304, -124, -19, null], "900 K": [-355, -167, -30, null]}, "seebeck_coefficient_by_axis_microvolt_per_K": {"a": {"300 K": [-268, -102, -27, null], "600 K": [-358, -173, -54, null], "900 K": [-414, -224, -82, null]}, "c": {"300 K": [-269, -103, -27, null], "600 K": [-359, -174, -54, null], "900 K": [-414, -224, -82, null]}}, "conductivity_over_relaxation_time_1e18_per_ohm_m_s": {"300 K": [0.16, 1.5, 12, null], "600 K": [0.15, 1.4, 11, null], "900 K": [0.14, 1.4, 11, null]}, "conductivity_over_relaxation_time_by_axis_1e18_per_ohm_m_s": {"a": {"300 K": [0.17, 1.7, 12, null], "600 K": [0.16, 1.6, 12, null], "900 K": [0.15, 1.5, 12, null]}, "c": {"300 K": [0.13, 1.3, 9.6, null], "600 K": [0.12, 1.2, 9.4, null], "900 K": [0.12, 1.1, 9.1, null]}}, "undoped_seebeck_coefficient_microvolt_per_K": {"900 K": -673}, "undoped_seebeck_coefficient_with_scattering_by_density_of_states_microvolt_per_K": {"900 K": -942}, "undoped_seebeck_coefficient_by_axis_microvolt_per_K": {"a": {"900 K": -679}, "c": {"900 K": -656}}, "undoped_conductivity_over_relaxation_time_1e18_per_ohm_m_s": {"900 K": 0.00014}, "undoped_conductivity_over_relaxation_time_by_axis_1e18_per_ohm_m_s": {"a": {"900 K": 0.00016}, "c": {"900 K": 0.00012}}, "undoped_carriers_of_each_sign_per_cm3": {"900 K": 880000000000000.0}, "fermi_level_above_the_conduction_band_bottom_eV": {"300 K": [-0.01, 0.09, 0.38, null], "600 K": [-0.08, 0.07, 0.38, null], "900 K": [-0.18, 0.02, 0.36, null]}, "conductivity_mass_in_electron_masses": {"300 K": [0.18, 0.19, 0.24, null], "600 K": [0.19, 0.2, 0.25, null], "900 K": [0.2, 0.21, 0.26, null]}, "seebeck_mass_in_electron_masses": {"300 K": [0.17, 0.17, 0.2, null], "600 K": [0.17, 0.18, 0.2, null], "900 K": [0.18, 0.18, 0.21, null]}, "highest_power_factor_over_relaxation_time_1e10_W_per_m_K2_s": {"300 K": 1.7, "600 K": 4.5, "900 K": 8.1}, "doping_at_that_power_factor_per_cm3": {"300 K": 5e+18, "600 K": 2e+19, "900 K": 4e+19}, "seebeck_coefficient_at_that_power_factor_microvolt_per_K": {"300 K": -140, "600 K": -135, "900 K": -135}, "gap_of_these_bands_eV": 1.68}, "ground_state": {"method": "r²SCAN", "program": "dft", "energy_above_hull_meV_per_atom": 34, "magnetic_order": "none"}, "notes_on_the_results": {"notes": ["The bands are r²SCAN's, corrected by a fit to HSE06's own levels at 36 k-points. Near the edges the fit misses a point that is left out of it by about 4 meV, on average.", "The bands have a gap of 1.68 eV, against a gap of 1.06 eV in r²SCAN with spin–orbit coupling.", "Within 0.3 eV of their bottom, the conduction bands have minima at Γ (one valley).", "The undoped values hang on the gap, and the coefficient above all on the assumption that electrons and holes have the same relaxation time. At 900 K they hold only for a perfect crystal, since a real one's defects can outnumber so few carriers. At 900 K the coefficient can be tens of μV/K off, since the sums count no state over 18 kT from the Fermi level. At 300 and 600 K the gap is too wide for the sums to give them.", "A null Seebeck coefficient at one doping is where the Fermi level would lie over 0.5 eV beyond the gap, which wasn't calculated."], "on_the_method": {"known_error": "In our only tests with gaps over 1 eV in r²SCAN, on three oxides and TiCoSb, whose gaps reach 2.2 eV, it fell short of all 14 measured coefficients, typically by a third."}}, "run_times": {"this_property": ["r²SCAN+SOC single point with band energies, 4 runs (8 atoms, 75 k-points): from 12 s (bands at 15 k-points) to 30 s (bands at 77 k-points) on 16 vCPUs (AMD EPYC), summing to 74 s.", "r²SCAN+SOC single point with band energies, 3 runs (8 atoms, 75 k-points): from 23 s (bands at 5 k-points) to 26 s (bands at 6 k-points) on 4 vCPUs (AMD EPYC), summing to 75 s.", "Gaussian-process model of a hybrid's correction to the bands, 3 runs: 1 to 2 s each on 4 vCPUs (AMD EPYC), summing to 4 s.", "HSE06+SOC single point with band energies, 2 runs (8 atoms, 3×3×3 k-mesh, light settings): 2.3 min (bands at 12 k-points) and 3.6 min (bands at 18 k-points) on 16 vCPUs (AMD EPYC).", "BoltzTraP2, band interpolation and Boltzmann transport (8 atoms, 10 bands, 132 irreducible k-points): 10 s on 4 vCPUs (AMD EPYC).", "BoltzTraP2, band interpolation and search for valleys (8 atoms, 10 bands, 132 irreducible k-points): 6 s on 4 vCPUs (AMD EPYC).", "Together these used 2.0 vCPU-hours."]}}